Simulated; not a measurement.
{"formula": "ScInSeS", "space_group": "R3m", "property": "spin–orbit splittings at the band edges", "method": {"name": "r²SCAN with spin–orbit coupling", "program": "dft", "known_error": "In our tests on 11 semiconductors with no atom heavier than tellurium, r²SCAN's split-off energies were typically 5% under the measured ones (in Carrier and Wei, arXiv:cond-mat/0403409), while its gaps are usually too narrow, and its spin splittings have had only one test against measurement (Sakano et al., arXiv:1205.3005)."}, "notes": ["The bands, and so the gap, were made self-consistent with spin–orbit coupling, with no atom moved.", "Coordinates of k are in the reciprocal axes of the conventional cell."], "structure": {"cell": {"a": 3.826, "c": 23.151}, "sites": [["Sc", "3a", 0, 0, 0], ["In", "3a", 0, 0, 0.1696], ["Se", "3a", 0, 0, 0.5954], ["S", "3a", 0, 0, 0.3896]], "relaxed_in": "r²SCAN", "starting_structure": "a calculated one from the Alexandria database"}, "values": {"r²SCAN_gap_without_the_coupling_eV": 0.59, "r²SCAN_gap_with_the_coupling_eV": 0.57, "valence_top_at": "zone-boundary point k = (0, 0, 1.5)", "conduction_bottom_at": "near k = (0.03, 0.48, 0.99)", "valence_spin_splitting_meV": 0, "valence_spin_splitting_coefficient_α_eV_Å": "under 0.05", "conduction_spin_splitting_meV": 4, "conduction_spin_splitting_coefficient_α_eV_Å": 0.09}, "ground_state": {"method": "r²SCAN", "program": "dft", "energy_above_hull_meV_per_atom": 78, "magnetic_order": "none"}, "notes_on_the_results": {"notes": ["Without the coupling, neither edge is a threefold level that lies clear of the other bands, so no split-off energy is given.", "Spins at the valence edge: the band's two branches lie within 1 meV of each other. Near the zone-boundary point k = (0, 0, 1.5) they have no splitting that is linear in k, or one with a coefficient under 0.05 eV Å.", "Spins at the conduction edge: the band's two branches lie 4.4 meV apart. The edge lies 0.043 Å⁻¹ from the zone-boundary point k = (0, 0.5, 1), where time reversal makes them meet, and under 1 meV lower than the band there. Near that point they part by 2αk, with a linear coefficient α of 0.09 eV Å roughly along [1 3 −1], 0.05 along [1 0 0], and next to nothing at right angles to both. The spins mix Rashba's pattern with Dresselhaus's. Their component along any one axis makes up at most 77% of their squared length, with each direction of k weighted by its splitting squared. The points that are equivalent to it, or nearly, have other axes, and over them all the share is 38%. Rashba's pattern makes up 25% of the spins' squared length, with the same weights.", "The remaining notes are on the crystal's structure and ground state.", "At its size, the gap in r²SCAN is typically 20 to 40% too narrow, by our tests, and can be under half the real one."]}, "run_times": {"this_property": ["r²SCAN+SOC single point with band energies (4 atoms, 196 k-points, with a search for the band edges over many further k-points): 12 s on 16 vCPUs (AMD EPYC)."]}}